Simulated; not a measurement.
{"formula": "C4H12Cl4S2Zr", "space_group": "Cc", "property": "Bader charges", "method": {"name": "r²SCAN+rVV10, with Bader's analysis of the density", "program": "our DFT code", "known_error": "In our tests on over 100 crystals, our DFT code's and VASP's mean charges of an element differed by 0.01 e in the median, and by about 0.3 e at most, in perchlorates, where our DFT code's match a calculation with all the electrons."}, "notes": ["A Bader charge is not an oxidation state: in a salt it's usually smaller, and in an alloy it also counts how the atoms share the space.", "Our own script averages the atoms' charges, and gives any maximum of the density on a bond between two like atoms of a non-metal or metalloid to those atoms.", "The remaining notes are on the crystal's structure and ground state.", "In a crystal of molecules, the gap in r²SCAN+rVV10 was typically 35 to 45% narrower than by G₀W₀ in our tests."], "structure": {"cell": {"a": 6.327, "b": 25.564, "c": 8.367, "beta": 107.01}, "sites": [["Zr", "4a", 0.003, 0.1075, 0.0025], ["C", "4a", 0.0061, 0.2522, 0.0778], ["C", "4a", 0.0046, 0.4405, 0.173], ["C", "4a", 0.2085, 0.2985, 0.705], ["C", "4a", 0.3411, 0.4128, 0.0447], ["H", "4a", 0.1416, 0.2388, 0.1831], ["H", "4a", 0.0901, 0.477, 0.2183], ["H", "4a", 0.1471, 0.2597, 0.7214], ["H", "4a", 0.0772, 0.3273, 0.6869], ["H", "4a", 0.0654, 0.26, -0.0294], ["H", "4a", 0.2237, 0.4128, 0.92], ["H", "4a", 0.3477, 0.3089, 0.8123], ["H", "4a", 0.4096, 0.056, 0.5421], ["H", "4a", 0.4782, 0.3867, 1.0483], ["H", "4a", 0.4328, 0.2124, 0.6112], ["H", "4a", 0.4026, 0.4521, 0.0808], ["H", "4a", 0.3968, 0.0703, 0.7477], ["S", "4a", 0.2009, 0.3883, 0.1888], ["S", "4a", 0.2942, 0.2972, 0.5179], ["Cl", "4a", 0.1191, 0.0253, 0.926], ["Cl", "4a", 0.2016, 0.1622, 0.8553], ["Cl", "4a", 0.1934, 0.425, 0.5832], ["Cl", "4a", 0.2363, 0.1264, 0.2797]], "relaxed_in": "r²SCAN+rVV10", "starting_structure": "a measured one from the Crystallography Open Database"}, "values": {"mean_charges_e": {"Zr": 2.37, "C": -0.14, "H": 0.08, "S": -0.08, "Cl": -0.64}, "mean_basin_volumes_Å3": {"Zr": 12.2, "C": 11.0, "H": 6.5, "S": 23.1, "Cl": 33.1}}, "ground_state": {"method": "r²SCAN+rVV10", "program": "our DFT code", "energy_above_hull_meV_per_atom": 10, "magnetic_order": "none"}, "notes_on_the_results": {"notes": ["The basins leave out 3% of the cell, where the density is under 0.001 electrons per bohr³."]}, "run_times": {"this_property": ["Our DFT code, r²SCAN+rVV10 single point with Bader charges (46 atoms, 60 k-points): 34 s on 16 vCPUs (AMD EPYC)."]}}